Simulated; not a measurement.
{"material": "Fm-3m ErAs(100) on I-4 Ni₃P(110)", "family": "joints between two conductors", "design": {"substrate": "Ni3P", "film": "ErAs", "fit": 1}, "method": "One abrupt interface between two stoichiometric slabs in vacuum, at 0 K, with the film strained to the substrate. Indices are on the axes of each space group's standard setting. Each crystal was relaxed beforehand in r²SCAN+rVV10 in VASP. The learned potential PET-MAD ranked its faces and endings, and with D3 chose the arrangement, and but for magnetic metals and some other magnets set the film's thinning and inner displacements and each slab's far face, which DFT holds as they are. r²SCAN+rVV10 in our DFT code (PAW, 480 eV, dipole correction) relaxed up to 6 Å on each side of the interface, and the same atoms of each slab alone, for up to three pairs of endings. The values are those of the pair with the highest work of separation less the cost of its two cuts, which is the potential's less what the bare slabs gain in DFT.", "check_against_measurements": {"summary": "The works were compared with published values for 30 pairs. The 6 pairs of solid elements, whose values rest on estimated surface energies, were 0.27 J/m² off (root mean square), but the 24 of a metal on a carbide, nitride or boride, mostly measured as liquid drops and then raised by 28% (the median by which the solid metals' calculated surface energies exceed their liquids' measured surface tensions), were 1.3 J/m² too high on average, and their differences hardly beat predicting none (1.15 against 1.26 J/m²). The work functions of 41 faces, nearly all of elements, were 0.31 eV off, and 0.11 eV too low on average. Works between other compounds, and the distance, are unchecked. About a fifth of the library was added after this comparison: most of its magnets, ordered alloys and semimetals, every crystal of over 24 atoms, and those with Pr, Nd or a noble gas.", "properties": {"work of separation": {"bar": "missed, with an error in a change of 1.18 J/m², against a bar of 0.45 and 1.44 for predicting no change", "least_change_taken_as_resolved": "1.45 J/m²"}, "contact potential": {"bar": "missed, with an error in a change of 0.41 eV, against a bar of 0.30 and 0.82 for predicting no change", "least_change_taken_as_resolved": "0.45 eV"}}}, "known_limit": "Where our DFT code holds a lanthanide's 4f shell in the core, it uses pslibrary's PAW files with an added f projector. That projector was set by agreement with VASP, so a repeat in VASP isn't wholly independent.", "warnings": ["The 4f electrons of Er are held in the core, as for a trivalent atom, by pslibrary's PAW files with an added f projector that was set by agreement with VASP.", "Nothing tests how far the two crystals would react in time, or whether this interface could be grown. Other faces, endings or oxygen contents can give very different values."], "caution": "Some of these results are doubtful; see the notes after them.", "substrate": {"formula": "Ni3P", "space_group": "I-4", "lattice_lengths_A": [8.844, 8.844, 4.317], "face": "(110)", "cells_in_the_ending": 1, "outer_planes_before_relaxing": "Ni₂, NiP at 0.4 Å, P at 1.0 Å, Ni at 1.3 Å", "on_the_relaxed_bare_face": "each element's outermost atom lies at a depth of 0.0 Å for Ni and 0.1 Å for P", "bare_work_function_eV": 4.89}, "film": {"formula": "ErAs", "space_group": "Fm-3m", "lattice_lengths_A": [5.739, 5.739, 5.739], "face": "(100)", "cells_in_the_ending": 1, "outer_planes_before_relaxing": "ErAs, ErAs at 2.9 Å", "on_the_relaxed_bare_face": "each element's outermost atom lies at a depth of 0.0 Å for As and 0.2 Å for Er", "note": "The lattice lengths are the unstrained crystal's, and the bare levels the strained film's.", "bare_work_function_eV": 4.08}, "fit": "5 cells of ErAs(100) on 3 of Ni₃P(110), with [031] along [1-13], in 81.0 Å² and 146 atoms; the film is strained by +0.9% and −2.5% in the plane and +0.5% along its normal", "values": {"work_of_separation_J_per_m2": 1.98, "shortest_distance_across_A": 2.32, "contact_potential_eV": -0.8}, "standard_errors": {}, "definitions": {"work_of_separation_J_per_m2": "The energy to part the interface into two relaxed slabs, with the film still strained.", "shortest_distance_across_A": "The shortest distance between an atom of the substrate and one of the film.", "contact_potential_eV": "The film's work function less the substrate's, on the bare faces that join."}, "search": ["the learned potential PET-MAD, with D3's dispersion, relaxed 32 placings, and has a work of separation of 2.02 J/m² for this one", "Ni₃P ends, before relaxing and in one cell of its face, in Ni₂, NiP at 0.4 Å, P at 1.0 Å, Ni at 1.3 Å", "ErAs ends, before relaxing and in one cell of its face, in ErAs, ErAs at 2.9 Å", "the potential has no spin, and was given Y in place of Er"], "other_endings": [], "bonding": "shortest distance across 2.32 Å (As–Ni, the film's atom first); contacts within 1.17 times their covalent radii and 0.7 Å of both atoms' shortest: As–Ni 8.6 per nm² at 2.32–2.64 Å, Er–Ni 11.1 per nm² at 2.78–3.31 Å, Er–P 7.4 per nm² at 2.79–3.34 Å", "structure": {"cell_A": [[6.475, 6.254, 0.0], [-6.475, 6.254, 0.0], [0.0, 0.0, 38.4]], "symbols": "Ni Ni P Ni P Ni Ni Ni Ni Ni Ni P Ni P Ni Ni Ni Ni P Ni P Ni Ni Ni Ni Ni Ni P Ni P Ni Ni Ni Ni P Ni P Ni Ni Ni Ni Ni Ni P Ni P Ni Ni Ni Ni P Ni P Ni Ni Ni Ni Ni Ni P Ni P Ni Ni Ni Ni P Ni P Ni Ni Ni Ni Ni Ni P Ni P Ni Ni Ni Ni P Ni P Ni Ni Ni Ni Ni Ni P Ni P Ni Ni Er As Er As Er As Er As Er As Er As Er As Er As Er As Er As Er As Er As Er As Er As Er As Er As Er As Er As Er As Er As Er As Er As Er As Er As Er As", "substrate_atoms": 96, "positions_from_the_learned_potential_A": [[-5.28, 5.36, 6.78], [2.18, 9.21, 6.82], [-3.13, 4.74, 6.95], [1.1, 6.92, 7.06], [-1.04, 7.45, 7.37], [0.1, 9.29, 7.85], [0.01, 11.84, 8.85], [-4.33, 4.32, 8.91], [2.15, 8.19, 9.21], [-0.01, 6.96, 9.34], [0.04, 9.59, 10.24], [-3.32, 5.22, 10.57], [-5.48, 5.62, 11.15], [-1.0, 7.9, 11.1], [2.14, 9.71, 11.47], [1.18, 7.3, 11.53], [-3.16, 5.23, 12.84], [-0.0, 9.09, 12.83], [1.16, 10.89, 13.26], [-1.19, 6.94, 13.19], [1.01, 7.32, 13.77], [2.2, 9.2, 14.12], [-4.32, 5.58, 15.04], [-0.04, 10.59, 15.12], [-0.07, 8.21, 15.42], [2.21, 6.99, 15.54], [2.23, 9.6, 16.54], [1.03, 11.39, 16.9], [-3.26, 5.69, 17.53], [1.12, 7.87, 17.25], [-0.09, 9.65, 17.62], [-1.07, 7.3, 17.75], [3.35, 5.36, 6.78], [-2.14, 9.21, 6.82], [-0.97, 10.99, 6.95], [-3.21, 6.92, 7.06], [1.12, 1.2, 7.37], [2.26, 3.03, 7.85], [2.17, 5.59, 8.85], [4.3, 4.32, 8.91], [-2.17, 8.19, 9.21], [-4.33, 6.96, 9.34], [2.2, 3.34, 10.24], [5.31, 5.22, 10.57], [3.16, 5.62, 11.15], [1.16, 1.64, 11.1], [-2.18, 9.71, 11.47], [-3.14, 7.3, 11.53], [-0.98, 11.48, 12.83], [2.15, 2.83, 12.84], [3.32, 4.64, 13.24], [-5.48, 6.92, 13.2], [-3.33, 7.32, 13.79], [-2.12, 9.19, 14.1], [4.31, 5.6, 14.98], [2.13, 4.36, 15.14], [-4.39, 8.25, 15.45], [-2.16, 6.94, 15.57], [-2.16, 9.62, 16.44], [3.19, 5.2, 16.91], [5.34, 5.72, 17.31], [-3.25, 7.89, 17.25], [2.12, 3.44, 17.77], [-5.42, 7.16, 17.8], [-0.96, 5.36, 6.78], [0.02, 2.96, 6.82], [1.19, 4.74, 6.95], [5.42, 6.92, 7.06], [3.28, 7.45, 7.37], [-2.06, 3.03, 7.85], [-2.15, 5.59, 8.85], [-0.02, 4.32, 8.91], [-0.01, 1.93, 9.21], [4.3, 6.96, 9.34], [-2.12, 3.34, 10.24], [0.99, 5.22, 10.57], [-1.16, 5.62, 11.15], [3.32, 7.9, 11.1], [-0.02, 3.45, 11.47], [-0.98, 1.04, 11.53], [1.2, 5.21, 12.81], [-2.18, 2.84, 12.83], [-1.0, 4.64, 13.21], [3.15, 6.93, 13.19], [5.31, 7.33, 13.77], [0.04, 2.94, 14.09], [0.0, 5.6, 14.92], [-2.19, 4.35, 15.09], [4.26, 8.25, 15.44], [0.03, 0.71, 15.53], [0.07, 3.4, 16.45], [-1.11, 5.24, 16.79], [1.0, 5.7, 17.25], [-1.03, 1.68, 17.23], [-2.12, 3.51, 17.68], [3.26, 7.29, 17.8], [-0.75, 2.43, 31.47], [-5.93, 6.19, 31.62], [-5.92, 6.18, 28.66], [-0.75, 2.43, 28.63], [-0.74, 2.43, 25.73], [-5.92, 6.18, 25.73], [-5.92, 6.18, 22.82], [-0.74, 2.44, 22.86], [-0.73, 2.42, 19.99], [-5.94, 6.2, 19.97], [-3.34, 7.44, 31.47], [-2.04, 4.93, 31.62], [-2.04, 4.93, 28.66], [-3.34, 7.43, 28.63], [-3.33, 7.43, 25.73], [-2.04, 4.93, 25.73], [-2.06, 4.92, 22.78], [-3.32, 7.43, 22.87], [-3.38, 7.45, 20.03], [-2.09, 4.91, 19.74], [4.43, 4.93, 31.47], [-0.74, 8.69, 31.62], [-0.74, 8.68, 28.66], [4.43, 4.93, 28.63], [4.44, 4.93, 25.73], [-0.74, 8.68, 25.73], [-0.73, 8.7, 22.78], [4.44, 4.93, 22.8], [4.38, 4.93, 19.85], [-0.77, 8.68, 19.78], [1.84, 9.94, 31.47], [3.14, 7.44, 31.62], [3.14, 7.43, 28.66], [1.84, 9.94, 28.63], [1.85, 9.93, 25.73], [3.14, 7.43, 25.73], [3.14, 7.44, 22.86], [1.84, 9.94, 22.77], [1.88, 9.93, 19.71], [3.14, 7.44, 20.12], [0.55, 6.19, 31.47], [1.85, 3.68, 31.62], [1.85, 3.68, 28.66], [0.55, 6.18, 28.63], [0.55, 6.18, 25.73], [1.85, 3.68, 25.73], [1.86, 3.69, 22.84], [0.53, 6.18, 22.84], [0.59, 6.18, 19.97], [1.82, 3.69, 20.04]], "relaxed_positions_A": [[-5.28, 5.36, 6.78], [2.18, 9.21, 6.82], [-3.13, 4.74, 6.95], [1.1, 6.92, 7.06], [-1.04, 7.45, 7.37], [0.1, 9.29, 7.85], [0.01, 11.84, 8.85], [-4.33, 4.32, 8.91], [2.15, 8.19, 9.21], [-0.01, 6.96, 9.34], [0.04, 9.59, 10.24], [-3.32, 5.22, 10.57], [-5.48, 5.62, 11.15], [-1.0, 7.9, 11.1], [2.14, 9.71, 11.47], [1.18, 7.3, 11.53], [-3.15, 5.23, 12.84], [0.0, 9.09, 12.84], [1.16, 10.9, 13.27], [-1.17, 6.94, 13.2], [1.02, 7.32, 13.78], [2.22, 9.21, 14.14], [-4.31, 5.58, 15.04], [-0.03, 10.59, 15.14], [-0.07, 8.21, 15.41], [2.22, 6.99, 15.55], [2.24, 9.64, 16.56], [1.05, 11.44, 16.91], [-3.26, 5.71, 17.54], [1.11, 7.9, 17.25], [-0.06, 9.67, 17.65], [-1.08, 7.35, 17.76], [3.35, 5.36, 6.78], [-2.14, 9.21, 6.82], [-0.97, 10.99, 6.95], [-3.21, 6.92, 7.06], [1.12, 1.2, 7.37], [2.26, 3.03, 7.85], [2.17, 5.59, 8.85], [4.3, 4.32, 8.91], [-2.17, 8.19, 9.21], [-4.33, 6.96, 9.34], [2.2, 3.34, 10.24], [5.31, 5.22, 10.57], [3.16, 5.62, 11.15], [1.16, 1.64, 11.1], [-2.18, 9.71, 11.47], [-3.14, 7.3, 11.53], [-0.97, 11.48, 12.85], [2.16, 2.84, 12.84], [3.33, 4.64, 13.27], [-5.47, 6.92, 13.21], [-3.31, 7.32, 13.79], [-2.1, 9.19, 14.12], [4.33, 5.61, 15.01], [2.14, 4.37, 15.16], [-4.37, 8.25, 15.44], [-2.16, 6.95, 15.59], [-2.13, 9.65, 16.48], [3.22, 5.24, 16.92], [5.36, 5.74, 17.37], [-3.25, 7.9, 17.26], [2.15, 3.46, 17.75], [-5.43, 7.2, 17.82], [-0.96, 5.36, 6.78], [0.02, 2.96, 6.82], [1.19, 4.74, 6.95], [5.42, 6.92, 7.06], [3.28, 7.45, 7.37], [-2.06, 3.03, 7.85], [-2.15, 5.59, 8.85], [-0.02, 4.32, 8.91], [-0.01, 1.93, 9.21], [4.3, 6.96, 9.34], [-2.12, 3.34, 10.24], [0.99, 5.22, 10.57], [-1.16, 5.62, 11.15], [3.32, 7.9, 11.1], [-0.02, 3.45, 11.47], [-0.98, 1.04, 11.53], [1.2, 5.21, 12.83], [-2.16, 2.84, 12.85], [-1.0, 4.64, 13.23], [3.17, 6.93, 13.2], [5.33, 7.33, 13.79], [0.06, 2.95, 14.1], [0.02, 5.6, 14.95], [-2.18, 4.36, 15.13], [4.27, 8.26, 15.45], [0.04, 0.74, 15.56], [0.09, 3.42, 16.47], [-1.1, 5.27, 16.85], [1.01, 5.72, 17.29], [-1.03, 1.7, 17.25], [-2.11, 3.53, 17.7], [3.25, 7.31, 17.79], [-0.79, 2.44, 31.4], [-5.97, 6.19, 31.55], [-5.97, 6.19, 28.59], [-0.79, 2.44, 28.56], [-0.78, 2.44, 25.66], [-5.96, 6.19, 25.66], [-5.96, 6.18, 22.81], [-0.78, 2.44, 22.83], [-0.78, 2.39, 20.0], [-5.98, 6.2, 19.96], [-3.38, 7.44, 31.4], [-2.08, 4.94, 31.55], [-2.08, 4.94, 28.59], [-3.38, 7.44, 28.56], [-3.37, 7.44, 25.66], [-2.08, 4.94, 25.66], [-2.1, 4.92, 22.79], [-3.35, 7.43, 22.82], [-3.4, 7.47, 20.01], [-2.12, 4.91, 19.78], [4.39, 4.94, 31.4], [-0.79, 8.69, 31.55], [-0.79, 8.69, 28.59], [4.39, 4.94, 28.56], [4.4, 4.94, 25.66], [-0.78, 8.69, 25.66], [-0.77, 8.7, 22.78], [4.41, 4.93, 22.78], [4.33, 4.93, 19.86], [-0.8, 8.7, 19.82], [1.8, 9.95, 31.4], [3.1, 7.44, 31.55], [3.1, 7.44, 28.59], [1.8, 9.94, 28.56], [1.81, 9.94, 25.66], [3.1, 7.44, 25.66], [3.1, 7.44, 22.84], [1.8, 9.94, 22.76], [1.85, 9.94, 19.78], [3.09, 7.44, 20.11], [0.51, 6.19, 31.4], [1.8, 3.69, 31.55], [1.8, 3.69, 28.59], [0.51, 6.19, 28.56], [0.51, 6.19, 25.66], [1.81, 3.69, 25.66], [1.81, 3.69, 22.82], [0.49, 6.18, 22.81], [0.54, 6.2, 19.99], [1.77, 3.7, 20.02]], "largest_force_eV_per_A": 0.025}, "notes_on_the_results": {"warnings": ["ErAs has few states at its Fermi level, which its faces, strain or doping can therefore move, and it's calculated without spin–orbit coupling."]}, "run_times": ["structure search with the learned potential PET-MAD and D3 (146 atoms): 242 s on 16 vCPUs (AMD EPYC).", "r²SCAN+rVV10 relaxation of a slab in our DFT code, 3 runs (50 to 146 atoms): 52 to 303 s each on 16 vCPUs (AMD EPYC).", "r²SCAN+rVV10 single point of a slab in our DFT code (146 atoms): 427 s on 60 vCPUs (Intel Xeon).", "r²SCAN+rVV10 single point of a slab in our DFT code, 2 runs (50 to 96 atoms): 50 to 277 s each on 16 vCPUs (AMD EPYC)."]}